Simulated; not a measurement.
{"formula": "ScCuZn2", "space_group": "Cmcm", "property": "orbital make-up of the electronic states", "method": {"name": "r²SCAN, with Löwdin's projections of the states", "program": "our DFT code", "known_error": "In our tests on 61 crystals, our DFT code and VASP agreed within 0.05 eV on a centre and 1 point on a share nine times in ten, but another choice of orbitals often changes a share by 10 to 60% of itself, and typically moves a centre by 0.1 eV, or by 0.3 for an early metal's d and 0.7 for a metal's p."}, "notes": ["Our DFT code projects the states on free atoms' orbitals, made orthogonal by Löwdin's method, and our own script averages over energy, so counts and shares are approximate.", "A shell's centre is the mean energy of the middle 80% of its filled states, over all its element's atoms, and its marks are the means around their 10% and 90% points. Its count includes its share of the bonds, so a formally empty shell has one too.", "In our tests against measurement (in arXiv:1505.05245 and arXiv:2007.11150), r²SCAN put the d states of Zn and Cd 1.6 to 3.2 eV too high.", "Energies are from the Fermi level, and states are counted down to −12 eV, or −17 for Sc 3d and Zn 3d. A shell may have gaps between its marks, so its centre is a mean and needn't be a level. Weight in a distant band can pull a mark far out, and the centre too.", "Densities of states are of both spins, and are converged to about 5%, except beside narrow peaks and in dips. Those at the Fermi level are averaged over about 0.1 eV, so beside a steep edge they take in its tail.", "The d shell of Sc is wide enough to take in part of the neighbours' states, so its weight in the filled states and at the Fermi level can be too high."], "caution": "Some of these results are doubtful; see the notes after them.", "structure": {"cell": {"a": 4.055, "b": 9.101, "c": 6.736}, "sites": [["Sc", "4c", 0, 0.073, 0.25], ["Cu", "4c", 0, 0.7817, 0.25], ["Zn", "8f", 0, 0.3644, 0.0571]], "relaxed_in": "r²SCAN", "starting_structure": "a calculated one from the Alexandria database"}, "values": {"filled_shells": {"Sc 3d": {"electrons_per_atom": 2.1, "centre_eV": -1.89, "lower_mark_eV": -5.6, "upper_mark_eV": -0.2}, "Cu 3d": {"electrons_per_atom": 9.7, "centre_eV": -3.52, "lower_mark_eV": -4.2, "upper_mark_eV": -2.8}, "Zn 3d": {"electrons_per_atom": 10.0, "centre_eV": -7.41, "lower_mark_eV": -7.8, "upper_mark_eV": -7.0}}, "states_at_the_fermi_level_per_eV_per_atom": 0.5, "mean_states_per_eV_per_atom_in_ranges_from_the_fermi_level": {"−1.5 to 0 eV": 0.46, "−0.3 to 0 eV": 0.5, "0 to 0.3 eV": 0.53, "0 to 1.5 eV": 0.51}, "shares_at_the_fermi_level_percent": {"Sc 3d": 52, "Cu 3d": 3, "Zn 3d": 1, "the rest": 44}, "states_at_the_fermi_level_per_eV_per_atom_of_its_element": {"Sc 3d": 1.04, "Cu 3d": 0.067, "Zn 3d": 0.011}}, "ground_state": {"method": "r²SCAN", "program": "our DFT code", "energy_above_hull_meV_per_atom": 17, "magnetic_order": "none"}, "notes_on_the_results": {"notes": ["Within 1.5 eV of the Fermi level the density of states, per eV and atom and averaged over about 0.1 eV, is highest (0.84) at the upper end of that range. Within 1.5 eV of the Fermi level it is lowest (0.30) at −1.35 eV.", "The rest of the states lies in shells that aren't named, such as most elements' outer s, or in no orbital, as between the atoms. At the Fermi level it is so large that the named shells are a poor description. Most metals' empty p shells aren't projected on, so their neighbours' counts and shares take in part of that weight.", "The remaining notes are on the crystal's structure and ground state.", "Learned potentials relaxed some other structures of this formula and put them higher, and DFT didn't calculate them, so one may still be lower."]}, "run_times": {"this_property": ["Our DFT code, r²SCAN single point with density of states (8 atoms, 600 k-points, 3,240-point k-mesh for the density of states): 24 s on 16 vCPUs (AMD EPYC)."]}}